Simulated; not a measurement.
{"formula": "Y3Al11", "space_group": "Immm", "property": "Bader charges", "method": {"name": "r²SCAN, with Bader's analysis of the density", "program": "our DFT code", "known_error": "In our tests on over 100 crystals, our DFT code's and VASP's mean charges of an element differed by 0.01 e in the median, and by about 0.3 e at most, in perchlorates, where our DFT code's match a calculation with all the electrons."}, "notes": ["Sites are numbered by element in the order of the structure's list, and are given only where an element's atoms differ by 0.05 e or more.", "A Bader charge is not an oxidation state: in a salt it's usually smaller, and in an alloy it also counts how the atoms share the space.", "Our own script averages the atoms' charges, and gives any maximum of the density on a bond between two like atoms of a non-metal or metalloid to those atoms.", "Electrons between the atoms, as in an electride, count as an atom's unless the density has a maximum there."], "values": {"mean_charges_e": {"Y": 1.5, "Al": -0.41}, "charges_of_unlike_sites_e": {"Al1": -0.2, "Al2": -0.13, "Al3": -0.45, "Al4": -0.56}, "mean_basin_volumes_Å3": {"Y": 16.7, "Al": 20.0}}, "structure": {"cell": {"a": 4.336, "b": 9.789, "c": 12.728}, "sites": [["Y", "2a", 0, 0, 0], ["Y", "4i", 0, 0, 0.3145], ["Al", "2d", 0.5, 0, 0.5], ["Al", "4h", 0, 0.2085, 0.5], ["Al", "8l", 0, 0.2757, 0.1339], ["Al", "8l", 0, 0.3683, 0.3347]], "relaxed_in": "r²SCAN", "starting_structure": "a calculated one from the Alexandria database"}, "ground_state": {"method": "r²SCAN", "program": "our DFT code", "energy_above_hull_meV_per_atom": 35, "magnetic_order": "none"}, "run_times": {"this_property": ["Our DFT code, r²SCAN single point with Bader charges (14 atoms, 324 k-points): 13 s on 16 vCPUs (AMD EPYC)."]}}